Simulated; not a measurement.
{"formula": "SrCaAgZn", "space_group": "Amm2", "property": "plasma frequency and Fermi velocity", "method": {"name": "r²SCAN", "program": "The DFT code and BoltzTraP2 26.3.1", "known_error": "In our tests on 28 metals, its plasma frequencies missed the measured ones by 13% in the median and were mostly too high, most of all in the magnets Fe and FeSn, at 1.7 and 2.6 times the measured."}, "notes": ["BoltzTraP2 interpolated the bands from 288 irreducible k-points. The sums over the Fermi surface are at 300 K, without spin–orbit coupling. The plasma frequency is Drude's, unscreened. All electrons are taken to have one mean free path λ, which isn't calculated. Correlations that make electrons heavier are left out."], "structure": {"cell": {"a": 4.555, "b": 4.364, "c": 11.721}, "sites": [["Sr", "2a", 0, 0, 0], ["Ca", "2b", 0.5, 0, 0.2854], ["Ag", "2b", 0.5, 0, 0.5893], ["Zn", "2a", 0, 0, 0.7139]], "relaxed_in": "r²SCAN", "starting_structure": "a calculated one from the Alexandria database"}, "values": {"plasma_frequency_eV": 4.17, "rms_fermi_velocity_1e5_m_per_s": 5.64, "resistivity_times_mean_free_path_1e-16_ohm_m2": 17.8, "lowest_plasma_frequency_eV": 3.49, "highest_plasma_frequency_eV": 4.91, "resistivity_times_mean_free_path_along_best_axis_1e-16_ohm_m2": 13.6, "resistivity_times_mean_free_path_along_worst_axis_1e-16_ohm_m2": 24.3}, "ground_state": {"method": "r²SCAN", "program": "dft", "energy_above_hull_meV_per_atom": 24, "magnetic_order": "none"}, "notes_on_the_results": {"notes": ["The plasma frequency is 4.91 eV along a, 3.99 along b and 3.49 along c, with a root mean square of 4.17. On their own k-mesh, these sums have 0.61 states per eV and atom at the Fermi level.", "The resistivity times λ is 13.6 × 10⁻¹⁶ Ω m² along a, 18.4 along b and 24.3 along c, with a harmonic mean of 17.8."]}, "run_times": {"this_property": ["r²SCAN single point with band energies, 3 runs (4 atoms, 420 k-points): from 20 s (bands at 132 k-points) to 27 s (bands at 320 k-points) on 4 vCPUs (AMD EPYC), summing to 69 s.", "BoltzTraP2, band interpolation and Boltzmann transport, 2 runs (4 atoms, 4 bands): 5 s (132 irreducible k-points) and 6 s (288 irreducible k-points) on 4 vCPUs (AMD EPYC).", "Together these used 5.3 vCPU-minutes."]}}